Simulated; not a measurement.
{"molecule": "ZrCl3(NCO)", "what": "How trichloro(isocyanato)zirconium ionises, takes up an electron and breaks into ions, in the gas", "formula": "CCl3NOZr", "ligands": {"NCO": "isocyanato"}, "about": "Each species is calculated as one molecule in vacuum, in its lowest form found. Molecules are chosen to fill series, and some have never been made.", "series": ["The ions of MCl3(NCO), in the gas", "The ions of Zr(NCO)X3, in the gas", "The ions of ZrCl3X, in the gas", "The ions of ZrCl₄₋ₙ(NCO)ₙ, in the gas", "Ions by the loss of Cl from MCl3(NCO), in the gas", "Ions by the loss of X from Zr(NCO)X3, in the gas", "Ions by the loss of Cl from ZrCl3X, in the gas", "Ions by the loss of NCO from MCl3(NCO), in the gas", "Ions by the loss of NCO from Zr(NCO)X3, in the gas", "Ions by the loss of X from ZrCl3X, in the gas"], "method": {"program": "PySCF 2.15.1, with density fitting. Our own code converges most of its orbitals, by direct minimisation, moves the atoms, and does some of its sums in a faster order.", "structures": "Relaxed in ωB97X-D3(BJ) and def2-TZVP (def2-SVP on C and H past 12 atoms), with core potentials beyond Kr, and with diffuse s and p functions for an anion. Differences of its forces gave the harmonic vibrations. Hirshfeld's charges and spins rest on spherical, spin-restricted Hartree–Fock atoms in their ground configurations, with fractional fillings.", "search": "A neutral's shapes, conformers and spins were searched with the learned potential OrbMol-v2, and then with DFT. Each ion was relaxed in its likely spins, first in def2-SVP, from the neutral's structure, from forms that the potential proposed and, with up to 8 atoms, from stretched and bent ones. It's the lowest form that any start reached, even if its bonds changed. Other isomers weren't searched for, and may lie lower.", "energies": "Differences of single points on those structures, with all electrons and scalar relativity (X2C), in x2c-TZVPPall with diffuse s, p and d functions (on H, x2c-TZVPall with a diffuse s). Each electronic state is the lowest found in ωB97X-D3(BJ), and the other methods start from it. Open shells are unrestricted, and so is a singlet where that was found to lower it. The main method is ωB97M-V, whose VV10 term is added after convergence, and B2GP-PLYP is a double hybrid. Each species has the spin that is lowest in ωB97M-V, unless all three other functionals put another lower. PBE0, and r²SCAN more so, tend to spread a hole or an extra electron too widely, which makes such ions too stable. An anion counts only if it holds its electron, in ωB97M-V and at its own structure, since the energy of one that doesn't depends on the basis.", "CCSD(T)": "On BHandHLYP's determinant of the same state, in x2c-QZVPPall with diffuse s to f functions (on H, x2c-TZVPPall with diffuse s and p). The empty orbitals are cut to the natural ones with fillings over about 10⁻⁴, and MP2 adds the rest. The valence is correlated, with the outer core of groups 1 to 12 and the filled d shell of groups 13 and 14. It isn't extrapolated to a complete basis.", "shared_terms": "Every method's value includes the same spin–orbit shift, from two-component X2C with Boettger's screening, in a split-valence basis, with 30% exact and 70% non-collinear Slater exchange, whose spin part is scaled where a transition metal's spin would otherwise change. In tests that scaling itself lowered a state by up to 0.14 eV (2% of an ionisation energy), and which states had it isn't recorded. The shift can also miss much of a degenerate level's lowering, which matters most in small radicals of heavy metals. Adiabatic values and thresholds are for 0 K, with the same unscaled zero-point energies. Vertical ones have none. An affinity is positive where the anion lies below the neutral.", "neutrals_whose_search_was_refined_in_PBE0-D3(BJ)_in_dft": ["ZrCl3(NCO)", "ZrCl3", "NCO"]}, "checks_against_measurements": ["On 24 measured vertical ionisation energies of transition metals' compounds (d⁰ and d¹⁰ halides and oxides, metallocenes and two carbonyls), ωB97M-V is off by a mean of 0.22 eV (2.3%), which passes the limit of 5% that was set beforehand, as do its trends. It had no case like this one, so this counts as unchecked.", "On 23 measured adiabatic ionisation energies of transition metals' compounds (small oxides, carbonyls, Cp compounds and three monofluorides), ωB97M-V is off by a mean of 0.22 eV (2.9%), which passes the limit of 5% that was set beforehand, as do its trends. It had no case like this one, so this counts as unchecked.", "On 36 measured adiabatic electron affinities of transition metals' compounds (mostly oxides and carbonyls, with only two halides), ωB97M-V is off by a mean of 0.20 eV (9.8%), which passes the limit of 12% that was set beforehand, as do its trends. It had no case like this one, so this counts as unchecked.", "On 14 measured vertical detachment energies (two thirds of them of metal halides' closed-shell anions), ωB97M-V is off by a mean of 0.13 eV (2.7%), but that is too few to judge. It gave no value for 1 more. Its mean signed error is -2.0%, and its largest is 0.22 eV. Its differences between related molecules are 17% off, and 5 of the 5 that are clearly not zero have the right sign. The other methods' mean errors are PBE0-D3(BJ) 11.1% on 14, r²SCAN-D4 15.0% on 14, B2GP-PLYP-D3(BJ) 5.4% on 14, CCSD(T) 1.2% on 14.", "On 16 measured thresholds of dissociative ionisation (of halomethanes, three hydrides and three carbonyls), ωB97M-V is off by a mean of 0.25 eV (2.1%), which passes the limit of 3% that was set beforehand, as do its trends. It had no case like this one, so this counts as unchecked.", "Vertical affinities and the other thresholds have no check of their own."], "check_of_the_search": "120 of these molecules, of up to 25 atoms, were drawn at random and calculated again from other starts, with twice the search. Of 63 main-group ones, 59 kept their ionisation energies and adiabatic affinity within 0.05 eV (about 0.5% of an ionisation energy), and in 1 a value changed by over 0.2 eV or only one search found the ion. Of 57 with a transition metal, 54 kept their ionisation energies and adiabatic affinity within 0.05 eV (about 0.5% of an ionisation energy), and in none a value changed by over 0.2 eV or only one search found the ion.", "check_in_a_second_code": "Psi4 1.11 repeated ωB97M-V's single points for 56 small molecules drawn at random, from its own first guess and with no search for the electronic state. Of 99 adiabatic ionisation energies and affinities, 88 agree within 0.02 eV (about 0.2% of an ionisation energy, or 1% of an affinity), and 9 differ by over 0.1 eV. In 8 of those Psi4's total energies are the higher, as they would be if it stopped in a higher state. The median difference is 0.3 meV. ", "doubts": ["Some of these results are doubtful; see the notes after them."], "ionisation": {"vertical_ionisation_energy": {"eV": {"ωB97M-V": 11.47, "PBE0-D3(BJ)": 11.12, "r²SCAN-D4": 10.8, "B2GP-PLYP-D3(BJ)": 11.57, "CCSD(T)": 11.5}, "agreement": "They agree on its sign, and span 0.77 eV (7% of ωB97M-V's).", "of_which_eV": {"spin–orbit": 0.0}}, "adiabatic_ionisation_energy": {"eV": {"ωB97M-V": 10.95, "PBE0-D3(BJ)": 10.86, "r²SCAN-D4": 10.72, "B2GP-PLYP-D3(BJ)": 11.07, "CCSD(T)": 11.01}, "agreement": "They agree on its sign, and span 0.35 eV (3% of ωB97M-V's).", "of_which_eV": {"zero-point": -0.05, "spin–orbit": 0.0}}, "the_ion's_relaxation_from_the_neutral's_structure_in_ωB97M-V_eV": -0.48, "the_orbital_that_is_emptied_in_ωB97M-V": {"percent_on": {"N 2p": 51, "O 2p": 28, "Cl 3p": 17}, "rms_radius_Å": 2.1, "without_that_electron_it_is_a": "doublet"}}, "attachment": {"vertical_electron_affinity": {"eV": {"ωB97M-V": 1.09, "PBE0-D3(BJ)": 1.1, "r²SCAN-D4": 0.96, "B2GP-PLYP-D3(BJ)": 0.95, "CCSD(T)": 0.99}, "agreement": "They agree on its sign, and span 0.15 eV (14% of ωB97M-V's).", "of_which_eV": {"spin–orbit": 0.0}}, "adiabatic_electron_affinity": {"eV": {"ωB97M-V": 1.71, "PBE0-D3(BJ)": 1.61, "r²SCAN-D4": 1.54, "B2GP-PLYP-D3(BJ)": 1.56, "CCSD(T)": 1.62}, "agreement": "They agree on its sign, and span 0.17 eV (10% of ωB97M-V's).", "of_which_eV": {"zero-point": 0.03, "spin–orbit": 0.0}}, "anion's_vertical_detachment_energy": {"eV": {"ωB97M-V": 2.39, "PBE0-D3(BJ)": 2.32, "r²SCAN-D4": 2.18, "B2GP-PLYP-D3(BJ)": 2.24, "CCSD(T)": 2.3}, "agreement": "They agree on its sign, and span 0.21 eV (9% of ωB97M-V's).", "of_which_eV": {"spin–orbit": 0.0}}, "the_ion's_relaxation_from_the_neutral's_structure_in_ωB97M-V_eV": -0.59, "the_extra_electron's_orbital_in_the_relaxed_anion_in_ωB97M-V": {"percent_on": {"Zr 4d": 70, "Cl 3p": 10, "Zr 5s": 8, "beyond the free atoms' filled and partly filled shells": 7}, "rms_radius_Å": 1.7, "without_that_electron_it_is_a": "singlet"}}, "breaking": {"a_threshold_is": "The least energy that an electron has to bring, for two parts at rest in their lowest forms. An ion can appear later than that, since no barrier or rate of breaking is calculated, and attachment happens only at the molecule's resonances, which aren't calculated either. A negative threshold means that the step gives out energy. To break a bond into neutrals or an ion pair, an electron usually has to excite the molecule first, which can take several eV more than the energy given. Only the breaks that are listed were calculated, and another, such as one within a ligand or the loss of H2 or HX, may need less.", "breaks": [{"parts": [{"species": "ZrCl2(NCO)", "name": "dichloro(isocyanato)zirconium", "spins": {"ZrCl2(NCO)": "doublet", "ZrCl2(NCO)⁺": "singlet", "ZrCl2(NCO)⁻": "singlet"}, "in_ωB97M-V_eV": {"adiabatic ionisation energy": 7.65, "adiabatic electron affinity": 1.45}}, {"species": "Cl", "name": "chlorine atom", "spins": {"Cl": "doublet", "Cl⁺": "triplet", "Cl⁻": "singlet"}, "in_ωB97M-V_eV": {"adiabatic ionisation energy": 12.99, "adiabatic electron affinity": 3.59}}], "thresholds": [{"bond dissociation energy at 0 K": "ZrCl3(NCO) → ZrCl2(NCO) + Cl", "eV": {"ωB97M-V": 4.91, "PBE0-D3(BJ)": 4.92, "r²SCAN-D4": 4.99, "B2GP-PLYP-D3(BJ)": 4.99, "CCSD(T)": 4.94}, "agreement": "They agree on its sign, and span 0.08 eV (2% of ωB97M-V's).", "of_which_eV": {"zero-point": -0.05, "spin–orbit": -0.04}}, {"dissociative ionisation": "e⁻ + ZrCl3(NCO) → ZrCl2(NCO)⁺ + Cl + 2 e⁻", "eV": {"ωB97M-V": 12.56, "PBE0-D3(BJ)": 12.5, "r²SCAN-D4": 12.53, "B2GP-PLYP-D3(BJ)": 12.58, "CCSD(T)": 12.58}, "agreement": "They agree on its sign, and span 0.08 eV (1% of ωB97M-V's).", "of_which_eV": {"zero-point": -0.03, "spin–orbit": -0.04}, "dissociation_energy_of_ZrCl3(NCO)⁺_into_these_in_ωB97M-V_eV": 1.61}, {"dissociative ionisation": "e⁻ + ZrCl3(NCO) → ZrCl2(NCO) + Cl⁺ + 2 e⁻", "eV": {"ωB97M-V": 17.9, "PBE0-D3(BJ)": 17.89, "r²SCAN-D4": 18.02, "B2GP-PLYP-D3(BJ)": 17.88, "CCSD(T)": 17.84}, "agreement": "They agree on its sign, and span 0.18 eV (1% of ωB97M-V's).", "of_which_eV": {"zero-point": -0.05, "spin–orbit": -0.01}, "dissociation_energy_of_ZrCl3(NCO)⁺_into_these_in_ωB97M-V_eV": 6.95}, {"dissociative attachment": "e⁻ + ZrCl3(NCO) → ZrCl2(NCO)⁻ + Cl", "eV": {"ωB97M-V": 3.46, "PBE0-D3(BJ)": 3.58, "r²SCAN-D4": 3.65, "B2GP-PLYP-D3(BJ)": 3.64, "CCSD(T)": 3.48}, "agreement": "They agree on its sign, and span 0.19 eV (5% of ωB97M-V's).", "of_which_eV": {"zero-point": -0.07, "spin–orbit": -0.04}, "dissociation_energy_of_ZrCl3(NCO)⁻_into_these_in_ωB97M-V_eV": 5.17}, {"dissociative attachment": "e⁻ + ZrCl3(NCO) → ZrCl2(NCO) + Cl⁻", "eV": {"ωB97M-V": 1.33, "PBE0-D3(BJ)": 1.4, "r²SCAN-D4": 1.42, "B2GP-PLYP-D3(BJ)": 1.48, "CCSD(T)": 1.42}, "agreement": "They agree on its sign, and span 0.15 eV (11% of ωB97M-V's).", "of_which_eV": {"zero-point": -0.05, "spin–orbit": 0.0}, "dissociation_energy_of_ZrCl3(NCO)⁻_into_these_in_ωB97M-V_eV": 3.03}, {"ion pair": "e⁻ + ZrCl3(NCO) → ZrCl2(NCO)⁺ + Cl⁻ + e⁻", "eV": {"ωB97M-V": 8.97, "PBE0-D3(BJ)": 8.98, "r²SCAN-D4": 8.96, "B2GP-PLYP-D3(BJ)": 9.07, "CCSD(T)": 9.06}, "agreement": "They agree on its sign, and span 0.11 eV (1% of ωB97M-V's).", "of_which_eV": {"zero-point": -0.03, "spin–orbit": 0.0}}]}, {"parts": [{"species": "ZrCl3", "name": "zirconium trichloride", "spins": {"ZrCl3": "doublet", "ZrCl3⁺": "singlet", "ZrCl3⁻": "singlet"}, "in_ωB97M-V_eV": {"adiabatic ionisation energy": 7.89, "adiabatic electron affinity": 1.42}}, {"species": "NCO", "name": "the neutral radical of the isocyanato ligand", "spins": {"NCO": "doublet", "NCO⁺": "triplet", "NCO⁻": "singlet"}, "in_ωB97M-V_eV": {"adiabatic ionisation energy": 11.67, "adiabatic electron affinity": 3.48}}], "thresholds": [{"bond dissociation energy at 0 K": "ZrCl3(NCO) → ZrCl3 + NCO", "eV": {"ωB97M-V": 4.96, "PBE0-D3(BJ)": 4.99, "r²SCAN-D4": 4.97, "B2GP-PLYP-D3(BJ)": 5.21, "CCSD(T)": 5.07}, "agreement": "They agree on its sign, and span 0.25 eV (5% of ωB97M-V's).", "of_which_eV": {"zero-point": -0.1, "spin–orbit": 0.0}}, {"dissociative ionisation": "e⁻ + ZrCl3(NCO) → ZrCl3⁺ + NCO + 2 e⁻", "eV": {"ωB97M-V": 12.85, "PBE0-D3(BJ)": 12.81, "r²SCAN-D4": 12.74, "B2GP-PLYP-D3(BJ)": 13.03, "CCSD(T)": 12.95}, "agreement": "They agree on its sign, and span 0.29 eV (2% of ωB97M-V's).", "of_which_eV": {"zero-point": -0.08, "spin–orbit": 0.0}, "dissociation_energy_of_ZrCl3(NCO)⁺_into_these_in_ωB97M-V_eV": 1.9}, {"dissociative ionisation": "e⁻ + ZrCl3(NCO) → ZrCl3 + NCO⁺ + 2 e⁻", "eV": {"ωB97M-V": 16.63, "PBE0-D3(BJ)": 16.72, "r²SCAN-D4": 16.7, "B2GP-PLYP-D3(BJ)": 16.92, "CCSD(T)": 16.74}, "agreement": "They agree on its sign, and span 0.29 eV (2% of ωB97M-V's).", "of_which_eV": {"zero-point": -0.13, "spin–orbit": 0.0}, "dissociation_energy_of_ZrCl3(NCO)⁺_into_these_in_ωB97M-V_eV": 5.68}, {"dissociative attachment": "e⁻ + ZrCl3(NCO) → ZrCl3⁻ + NCO", "eV": {"ωB97M-V": 3.54, "PBE0-D3(BJ)": 3.71, "r²SCAN-D4": 3.68, "B2GP-PLYP-D3(BJ)": 3.91, "CCSD(T)": 3.61}, "agreement": "They agree on its sign, and span 0.37 eV (10% of ωB97M-V's).", "of_which_eV": {"zero-point": -0.12, "spin–orbit": 0.0}, "dissociation_energy_of_ZrCl3(NCO)⁻_into_these_in_ωB97M-V_eV": 5.25}, {"dissociative attachment": "e⁻ + ZrCl3(NCO) → ZrCl3 + NCO⁻", "eV": {"ωB97M-V": 1.48, "PBE0-D3(BJ)": 1.58, "r²SCAN-D4": 1.62, "B2GP-PLYP-D3(BJ)": 1.61, "CCSD(T)": 1.48}, "agreement": "They agree on its sign, and span 0.14 eV (9% of ωB97M-V's).", "of_which_eV": {"zero-point": -0.08, "spin–orbit": 0.0}, "dissociation_energy_of_ZrCl3(NCO)⁻_into_these_in_ωB97M-V_eV": 3.19}, {"ion pair": "e⁻ + ZrCl3(NCO) → ZrCl3⁺ + NCO⁻ + e⁻", "eV": {"ωB97M-V": 9.37, "PBE0-D3(BJ)": 9.4, "r²SCAN-D4": 9.39, "B2GP-PLYP-D3(BJ)": 9.44, "CCSD(T)": 9.37}, "agreement": "They agree on its sign, and span 0.07 eV (1% of ωB97M-V's).", "of_which_eV": {"zero-point": -0.06, "spin–orbit": 0.0}}]}], "notes": ["In ωB97M-V the lowest dissociative ionisation here is e⁻ + ZrCl3(NCO) → ZrCl2(NCO)⁺ + Cl + 2 e⁻, at 12.56 eV. It's the lowest in the other methods too.", "In ωB97M-V the lowest dissociative attachment here is e⁻ + ZrCl3(NCO) → ZrCl2(NCO) + Cl⁻, at 1.33 eV. It's the lowest in the other methods too."]}, "structures": [{"species": "ZrCl3(NCO)", "spin": "singlet", "in_ωB97X-D3(BJ)": {"parts": [{"part": "Zr", "count": 1, "Hirshfeld_charge_e": 0.73}, {"part": "Cl", "count": 3, "distances_Å": {"Zr–Cl": 2.319}, "Hirshfeld_charge_e": -0.17}, {"part": "NCO", "count": 1, "distances_Å": {"Zr–N": 2.004}, "Hirshfeld_charge_e": -0.23}], "angles_degrees": {"Cl–Zr–Cl": [110], "Cl–Zr–N": [109]}, "zero_point_energy_eV": 0.467, "harmonic_wavenumbers_cm⁻¹": "27 32 100 101 105 156 158 389 440 440 444 660 662 1478 2339", "atoms_Å": "Zr 0.000 0.000 0.000; Cl 0.094 -1.270 -1.939; Cl 0.374 2.233 -0.500; Cl -2.076 -0.247 1.005; O 3.103 -1.380 2.754; C 2.279 -1.013 2.024; N 1.421 -0.632 1.264"}}, {"species": "ZrCl3(NCO)⁺", "spin": "doublet", "⟨S²⟩_in_ωB97M-V": 0.77, "starts_relaxed": {"by the learned potential": 24, "by DFT": 9}, "in_ωB97X-D3(BJ)": {"parts": [{"part": "Zr", "count": 1, "Hirshfeld_charge_e": 0.81, "Hirshfeld_spin": 0.01}, {"part": "Cl", "count": 2, "distances_Å": {"Zr–Cl": 2.272}, "Hirshfeld_charge_e": -0.06, "Hirshfeld_spin": 0.01}, {"part": "Cl", "count": 1, "distances_Å": {"Zr–Cl": 2.275}, "Hirshfeld_charge_e": -0.05, "Hirshfeld_spin": 0.04}, {"part": "NCO", "count": 1, "distances_Å": {"Zr–N": 2.239}, "Hirshfeld_charge_e": 0.37, "Hirshfeld_spin": 0.94}], "angles_degrees": {"Cl–Zr–Cl": [113, 114], "Cl–Zr–N": [97, 108, 109]}, "zero_point_energy_eV": 0.421, "harmonic_wavenumbers_cm⁻¹": "22 31 73 94 103 116 155 282 431 479 483 568 598 1376 1974", "atoms_Å": "Zr 0.000 0.000 0.000; Cl 0.240 -1.182 -1.925; Cl 0.655 2.174 -0.150; Cl -2.018 -0.303 0.998; O 3.398 -1.237 2.866; C 2.529 -0.958 2.164; N 1.602 -0.662 1.418"}}, {"species": "ZrCl3(NCO)⁻", "spin": "doublet", "⟨S²⟩_in_ωB97M-V": 0.75, "starts_relaxed": {"by the learned potential": 24, "by DFT": 9}, "in_ωB97X-D3(BJ)": {"parts": [{"part": "Zr", "count": 1, "Hirshfeld_charge_e": 0.45, "Hirshfeld_spin": 0.82}, {"part": "Cl", "count": 3, "distances_Å": {"Zr–Cl": 2.423}, "Hirshfeld_charge_e": -0.33, "Hirshfeld_spin": 0.04}, {"part": "NCO", "count": 1, "distances_Å": {"Zr–N": 2.117}, "Hirshfeld_charge_e": -0.46, "Hirshfeld_spin": 0.06}], "angles_degrees": {"Cl–Zr–Cl": [101, 102, 131], "Cl–Zr–N": [99, 129]}, "zero_point_energy_eV": 0.436, "harmonic_wavenumbers_cm⁻¹": "36 39 68 94 96 124 156 320 331 357 363 651 669 1420 2315", "atoms_Å": "Zr 0.000 0.000 0.000; Cl 0.617 -1.507 -1.795; Cl 0.334 2.160 -1.045; Cl -2.115 0.336 1.135; O 2.189 -2.069 3.330; C 1.632 -1.496 2.454; N 1.079 -0.914 1.575"}}], "notes_on_the_results": {"doubts": ["The methods disagree on the spin of ZrCl2(NCO)⁻: the triplet is lower in PBE0-D3(BJ), by up to 0.04 eV. The relaxed ZrCl2(NCO)⁻ is taken as the singlet in every method.", "In ωB97M-V, ZrCl2(NCO)⁻ is a mixture of spins (⟨S²⟩ is 0.27, against 0.00 for a pure singlet), and no energy is corrected for that.", "The methods disagree on the spin of ZrCl3⁻: the triplet is lower in PBE0-D3(BJ), by up to 0.02 eV. The relaxed ZrCl3⁻ is taken as the singlet in every method.", "In the reference determinant of B2GP-PLYP-D3(BJ), ZrCl3⁻ is a mixture of spins (⟨S²⟩ is 0.62, against 0.00 for a pure singlet), which makes B2GP-PLYP-D3(BJ) less sure."]}, "run_times": ["ωB97X-D3(BJ) relaxations of a neutral species, with its vibrations, and its single points in four functionals and with spin–orbit coupling, and its ions at that structure, its Hartree–Fock orbitals and its dipole in small fields, in PySCF, 2 runs (6 to 7 atoms): 803 to 927 s each on 8 vCPUs (AMD EPYC).", "CCSD(T) in a quadruple-zeta basis, in PySCF, 6 runs (7 atoms): 404 to 4,912 s each on 32 vCPUs (AMD EPYC, Intel Xeon).", "search over the ions' shapes, conformers and spins, with the learned potential OrbMol-v2, 4 runs (3 to 7 atoms): 12 to 33 s each on 4 vCPUs (AMD EPYC).", "ωB97X-D3(BJ) relaxations of a cation, with its vibrations, and its single points in four functionals and with spin–orbit coupling, in PySCF, 2 runs (6 to 7 atoms): 410 to 842 s each on 8 vCPUs (AMD EPYC).", "ωB97X-D3(BJ) relaxations of an anion, with its vibrations, and its single points in four functionals and with spin–orbit coupling, in PySCF, 2 runs (6 to 7 atoms): 991 to 1,225 s each on 8 vCPUs (AMD EPYC).", "search over shapes, conformers and spins, with the learned potential OrbMol-v2 (6 atoms): 18 s on 4 vCPUs (AMD EPYC).", "CCSD(T) in a quadruple-zeta basis, in PySCF, 12 runs (4 to 6 atoms): 79 to 2,459 s each on 16 vCPUs (AMD EPYC, Intel Xeon).", "ωB97X-D3(BJ) relaxations of a neutral species, with its vibrations, and its single points in four functionals and with spin–orbit coupling, and its ions at that structure, its Hartree–Fock orbitals and its dipole in small fields, in PySCF, 3 runs (1 to 4 atoms): 20 to 479 s each on 4 vCPUs (AMD EPYC).", "CCSD(T) in a quadruple-zeta basis, in PySCF, 6 runs (1 to 3 atoms): 6 to 46 s each on 4 vCPUs (AMD EPYC).", "ωB97X-D3(BJ) relaxations of a cation, with its vibrations, and its single points in four functionals and with spin–orbit coupling, in PySCF, 3 runs (1 to 4 atoms): 14 to 255 s each on 4 vCPUs (AMD EPYC).", "ωB97X-D3(BJ) relaxations of an anion, with its vibrations, and its single points in four functionals and with spin–orbit coupling, in PySCF, 3 runs (1 to 4 atoms): 13 to 1,141 s each on 4 vCPUs (AMD EPYC)."]}